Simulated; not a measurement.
{"material": "β-Al₀.₇₅Ga₁.₂₅O₃/β-Al₀.₅Ga₁.₅O₃ on β-Al₀.₇₅Ga₁.₂₅O₃(001)", "family": "junctions of β-Ga₂O₃'s alloys", "design": {"substrate": "beta-Al0.75Ga1.25O3", "face": "001", "first": "beta-Al0.75Ga1.25O3", "second": "beta-Al0.5Ga1.5O3"}, "junction": "β-Al₀.₇₅Ga₁.₂₅O₃/β-Al₀.₅Ga₁.₅O₃ on β-Al₀.₇₅Ga₁.₂₅O₃(001)", "structure": "β-gallia", "substrate": "β-Al₀.₇₅Ga₁.₂₅O₃", "face": "(001)", "method": {"program": "dft", "version": "0.2.0 for most permittivities and relaxations of superlattices", "settings": "PAW at 520 eV. Each layer is relaxed in r²SCAN as a strained bulk crystal. Its band edges are those of a dielectric-dependent hybrid, which is PBE0 with its share of exact exchange set once to the inverse of the layer's electronic permittivity in r²SCAN. r²SCAN adds the shifts from a finer k-mesh and from spin–orbit coupling. The potentials at the atoms of an r²SCAN superlattice line up the two layers, whose middles are held while the interfaces relax, and the barriers are the mean of its two interfaces'."}, "check_against_measurements": {"summary": "The barrier for electrons was compared with 10 measured junctions of β-(Al,Ga)₂O₃ on β-Ga₂O₃ (Bhuiyan et al., 2020, 2021 and 2023; Wakabayashi et al., 2018), each a valence offset from photoemission plus measured gaps, with up to 52% Al, which was rounded to eighths. Its mean error was 0.07 eV in a value and 0.12 eV in a change between two junctions, but nine of the ten come from one laboratory and are uncertain by 0.15 to 0.2 eV, and four are on (100), which isn't offered here since its calculated value depends by up to 0.2 eV on where the alloy's cell is cut. The barrier for holes, on which the type of alignment rests, failed its check, and the face's effect, alloys with In or more Al, other substrates and the gaps are unchecked.", "properties": {"barrier for electrons": {"bar": "met", "least_change_taken_as_resolved": "0.2 eV"}}, "failed": {"barrier for holes": "an error in a change of 0.133 eV, against a bar of 0.06 and 0.125 for predicting no change"}}, "warnings": "An alloy is one small ordered cell, the interfaces are undoped, and the atoms don't vibrate. Whether a layer could be grown, or would relax its strain, separate or take another structure, is untested.", "definitions": "The barrier for electrons is the second layer's conduction edge less the first's, and that for holes is the first's valence edge less the second's. Of the four methods, the last is the result, and the only one that the check against measurements speaks of. The substrate only sets the lattice in the plane. Strain is positive under tension, against a lattice that in an alloy is interpolated linearly between calculated ones.", "barriers_from_the_first_layer_into_the_second_eV": {"r²SCAN": {"electrons": -0.212, "holes": -0.024}, "HSE06": {"electrons": -0.204, "holes": -0.034}, "dielectric-dependent hybrid": {"electrons": -0.237, "holes": -0.09}, "that hybrid with spin–orbit coupling": {"electrons": -0.237, "holes": -0.089}}, "calculated_alignment": "between straddling and staggered, as one barrier is under 0.1 eV", "layers": [{"material": "β-Al₀.₇₅Ga₁.₂₅O₃", "is_an_ordered_model_of_an_alloy": true, "strains_along_the_cell_vectors_in_the_plane_percent": [0.0, 0.0], "principal_strains_in_the_plane_percent": [-0.0, 0.0], "strain_along_the_growth_percent": -0.12, "mean_bonds_A": {"Al–O": 1.936, "Ga–O": 1.987, "Ga–O in tetrahedra": 1.843}, "electronic_permittivity_r2scan": 3.45, "share_of_exact_exchange": 0.29, "orbitals_of_the_edges_r2scan": {"valence": {"O 2p": 0.98, "Ga 4p": 0.008}, "conduction": {"O 2s": 0.309, "O 2p": 0.052, "Al 3s": 0.131, "Ga 4s": 0.496, "Ga 4p": 0.011}}, "gap_eV": {"r²SCAN": 3.657, "HSE06": 4.79, "dielectric-dependent hybrid": 5.936, "that hybrid with spin–orbit coupling": 5.937}, "structure_before_relaxing_A": {"symbols": ["O", "O", "O", "O", "O", "O", "O", "O", "O", "O", "O", "O", "Al", "Al", "Al", "Ga", "Ga", "Ga", "Ga", "Ga"], "cell": [[12.086, 0.0, 0.0], [0.0, 2.991, 0.0], [-1.378429, 0.0, 5.569971]], "positions": [[1.842563, 0.0, 0.612697], [7.885563, 1.4955, 0.612697], [5.6404, 0.0, 1.431483], [11.6834, 1.4955, 1.431483], [9.392749, 0.0, 2.434077], [3.349749, 1.4955, 2.434077], [1.314823, 0.0, 3.135894], [7.357823, 1.4955, 3.135894], [5.067172, 0.0, 4.138489], [-0.975828, 1.4955, 4.138489], [8.865009, 0.0, 4.957274], [2.822009, 1.4955, 4.957274], [7.543933, 0.0, 1.748971], [1.500933, 1.4955, 1.748971], [3.163638, 0.0, 3.821], [9.206638, 1.4955, 3.821], [10.715682, 0.0, 1.141844], [4.672682, 1.4955, 1.141844], [-0.008111, 0.0, 4.428127], [6.034889, 1.4955, 4.428127]]}, "structure_after_relaxing_A": {"symbols": ["O", "O", "O", "O", "O", "O", "O", "O", "O", "O", "O", "O", "Al", "Al", "Al", "Ga", "Ga", "Ga", "Ga", "Ga"], "cell": [[12.086, 0.0, 0.0], [0.0, 2.991, 0.0], [-1.407807, 0.0, 5.5634]], "positions": [[1.835889, -0.0, 0.670861], [7.821627, 1.4955, 0.634397], [5.668664, 0.0, 1.426288], [11.758487, 1.4955, 1.457143], [9.334858, -0.0, 2.393443], [3.313077, 1.4955, 2.437972], [1.347938, 0.0, 3.127194], [7.315649, 1.4955, 3.090827], [4.972767, -0.0, 4.112704], [-0.989107, 1.4955, 4.137924], [8.827507, -0.0, 4.968665], [2.811166, 1.4955, 4.903993], [7.50264, 0.0, 1.741779], [1.508095, 1.4955, 1.780607], [3.153061, 0.0, 3.79119], [9.191885, 1.4955, 3.804368], [10.735992, 0.0, 1.164483], [4.650844, 1.4955, 1.124134], [0.026478, 0.0, 4.449962], [5.99441, 1.4955, 4.41607]]}}, {"material": "β-Al₀.₅Ga₁.₅O₃", "is_an_ordered_model_of_an_alloy": true, "strains_along_the_cell_vectors_in_the_plane_percent": [-0.46, -0.53], "principal_strains_in_the_plane_percent": [-0.53, -0.46], "strain_along_the_growth_percent": 0.25, "mean_bonds_A": {"Al–O": 1.936, "Ga–O": 1.985, "Ga–O in tetrahedra": 1.841}, "electronic_permittivity_r2scan": 3.55, "share_of_exact_exchange": 0.282, "orbitals_of_the_edges_r2scan": {"valence": {"O 2p": 0.984, "Ga 4p": 0.006, "Ga 3d": 0.006}, "conduction": {"O 2s": 0.308, "O 2p": 0.046, "Al 3s": 0.074, "Ga 4s": 0.558, "Ga 4p": 0.014}}, "gap_eV": {"r²SCAN": 3.421, "HSE06": 4.553, "dielectric-dependent hybrid": 5.61, "that hybrid with spin–orbit coupling": 5.611}, "structure_before_relaxing_A": {"symbols": ["O", "O", "O", "O", "O", "O", "O", "O", "O", "O", "O", "O", "Al", "Ga", "Al", "Ga", "Ga", "Ga", "Ga", "Ga"], "cell": [[12.086, 0.0, 0.0], [0.0, 2.991, 0.0], [-1.385157, 0.0, 5.609755]], "positions": [[1.841823, 0.0, 0.617073], [7.884823, 1.4955, 0.617073], [5.638671, 0.0, 1.441707], [11.681671, 1.4955, 1.441707], [9.389808, 0.0, 2.451463], [3.346808, 1.4955, 2.451463], [1.311034, 0.0, 3.158292], [7.354034, 1.4955, 3.158292], [5.062172, 0.0, 4.168048], [-0.980828, 1.4955, 4.168048], [8.85902, 0.0, 4.992682], [2.81602, 1.4955, 4.992682], [7.541821, 0.0, 1.761463], [1.498821, 1.4955, 1.761463], [3.159022, 0.0, 3.848292], [9.202022, 1.4955, 3.848292], [10.714303, 0.0, 1.15], [4.671303, 1.4955, 1.15], [-0.01346, 0.0, 4.459755], [6.02954, 1.4955, 4.459755]]}, "structure_after_relaxing_A": {"symbols": ["O", "O", "O", "O", "O", "O", "O", "O", "O", "O", "O", "O", "Al", "Ga", "Al", "Ga", "Ga", "Ga", "Ga", "Ga"], "cell": [[12.086, 0.0, 0.0], [0.0, 2.991, 0.0], [-1.394354, 0.0, 5.607039]], "positions": [[1.882539, 0.0, 0.622974], [7.840114, 1.4955, 0.650378], [5.682413, -0.0, 1.437517], [11.69132, 1.4955, 1.44327], [9.323348, 0.0, 2.415137], [3.377502, 1.4955, 2.496084], [1.368298, -0.0, 3.191903], [7.314145, 1.4955, 3.110955], [5.009233, 0.0, 4.169522], [-0.999674, 1.4955, 4.163769], [8.809107, 0.0, 4.984065], [2.851533, 1.4955, 4.956662], [7.500567, 0.0, 1.76191], [1.509179, 1.4955, 1.788379], [3.19108, 0.0, 3.845129], [9.182467, 1.4955, 3.81866], [10.677711, 0.0, 1.141803], [4.667216, 1.4955, 1.136328], [0.013935, 0.0, 4.465236], [6.02443, 1.4955, 4.470711]]}}], "superlattice": {"thicknesses_A": {"β-Al₀.₅Ga₁.₅O₃": 14.0, "β-Al₀.₇₅Ga₁.₂₅O₃": 13.9}, "atoms_held": [1, 4, 7, 10, 13, 16, 19, 21, 23, 25, 26, 28, 31, 34, 37, 39, 41, 44, 46, 48, 51, 53, 54, 56, 58, 60, 63, 66, 69, 72, 75, 78, 80, 82, 85, 88, 91, 93, 95, 98], "structure_before_relaxing_A": {"symbols": ["O", "O", "O", "O", "O", "O", "O", "O", "O", "O", "O", "O", "O", "O", "O", "O", "O", "O", "O", "O", "O", "O", "O", "O", "O", "O", "O", "O", "O", "O", "Al", "Al", "Al", "Ga", "Ga", "Ga", "Al", "Al", "Ga", "Ga", "Ga", "Ga", "Ga", "Ga", "Ga", "Ga", "Ga", "Ga", "Ga", "Ga", "O", "O", "O", "O", "O", "O", "O", "O", "O", "O", "O", "O", "O", "O", "O", "O", "O", "O", "O", "O", "O", "O", "O", "O", "O", "O", "O", "O", "O", "O", "Al", "Al", "Al", "Al", "Al", "Al", "Al", "Ga", "Ga", "Ga", "Ga", "Ga", "Ga", "Ga", "Ga", "Ga", "Ga", "Ga", "Ga", "Ga"], "cell": [[12.086, 0.0, 0.0], [0.0, 2.991, 0.0], [5.080598, 0.0, 27.926098]], "positions": [[1.882539, 0.0, 0.622974], [12.574185, 0.0, 6.230013], [11.179831, 0.0, 11.837052], [7.840114, 1.4955, 0.650378], [6.44576, 1.4955, 6.257417], [5.051406, 1.4955, 11.864456], [5.682413, 0.0, 1.437517], [4.288059, 0.0, 7.044556], [2.893705, 0.0, 12.651595], [11.69132, 1.4955, 1.44327], [10.296966, 1.4955, 7.050309], [8.902612, 1.4955, 12.657348], [9.323348, 0.0, 2.415137], [7.928994, 0.0, 8.022176], [6.53464, 0.0, 13.629215], [3.377502, 1.4955, 2.496084], [1.983148, 1.4955, 8.103123], [12.674794, 1.4955, 13.710162], [1.368298, 0.0, 3.191903], [12.059944, 0.0, 8.798942], [7.314145, 1.4955, 3.110955], [5.919791, 1.4955, 8.717994], [5.009233, 0.0, 4.169522], [3.614879, 0.0, 9.776561], [11.086326, 1.4955, 4.163769], [9.691972, 1.4955, 9.770808], [8.809107, 0.0, 4.984065], [7.414753, 0.0, 10.591104], [2.851533, 1.4955, 4.956662], [13.543179, 1.4955, 10.563701], [7.500567, 0.0, 1.76191], [6.106213, 0.0, 7.368949], [4.711859, 0.0, 12.975988], [1.509179, 1.4955, 1.788379], [12.200825, 1.4955, 7.395418], [10.806471, 1.4955, 13.002457], [3.19108, 0.0, 3.845129], [1.796726, 0.0, 9.452168], [9.182467, 1.4955, 3.81866], [7.788113, 1.4955, 9.425699], [10.677711, 0.0, 1.141803], [9.283357, 0.0, 6.748842], [7.889003, 0.0, 12.355881], [4.667216, 1.4955, 1.136328], [3.272862, 1.4955, 6.743367], [13.964508, 1.4955, 12.350406], [12.099935, 0.0, 4.465236], [10.705581, 0.0, 10.072275], [6.02443, 1.4955, 4.470711], [4.630076, 1.4955, 10.07775], [9.732101, 0.0, 17.470158], [8.324294, 0.0, 23.033558], [3.631839, 1.4955, 17.433694], [14.310032, 1.4955, 22.997094], [13.564876, 0.0, 18.225585], [12.157069, 0.0, 23.788985], [7.568699, 1.4955, 18.25644], [6.160892, 1.4955, 23.81984], [5.14507, 0.0, 19.19274], [15.823263, 0.0, 24.75614], [11.209289, 1.4955, 19.237269], [9.801482, 1.4955, 24.800669], [10.651957, 0.0, 14.363091], [9.24415, 0.0, 19.926491], [7.836343, 0.0, 25.489891], [4.533668, 1.4955, 14.326724], [15.211861, 1.4955, 19.890124], [13.804054, 1.4955, 25.453524], [14.276786, 0.0, 15.348601], [12.868979, 0.0, 20.912001], [11.461172, 0.0, 26.475401], [8.314912, 1.4955, 15.373821], [6.907105, 1.4955, 20.937221], [5.499298, 1.4955, 26.500621], [6.045526, 0.0, 16.204562], [4.637719, 0.0, 21.767962], [15.315912, 0.0, 27.331362], [12.115185, 1.4955, 16.13989], [10.707378, 1.4955, 21.70329], [9.299571, 1.4955, 27.26669], [15.398852, 0.0, 18.541076], [13.991045, 0.0, 24.104476], [9.404307, 1.4955, 18.579904], [7.9965, 1.4955, 24.143304], [12.45708, 0.0, 15.027087], [11.049273, 0.0, 20.590487], [9.641466, 0.0, 26.153887], [6.409904, 1.4955, 15.040265], [5.002097, 1.4955, 20.603665], [15.68029, 1.4955, 26.167065], [6.546204, 0.0, 17.96378], [5.138397, 0.0, 23.52718], [12.547056, 1.4955, 17.923431], [11.139249, 1.4955, 23.486831], [9.330497, 0.0, 15.685859], [7.92269, 0.0, 21.249259], [6.514883, 0.0, 26.812659], [3.212429, 1.4955, 15.651967], [13.890622, 1.4955, 21.215367], [12.482815, 1.4955, 26.778767]]}, "structure_after_relaxing_A": {"symbols": ["O", "O", "O", "O", "O", "O", "O", "O", "O", "O", "O", "O", "O", "O", "O", "O", "O", "O", "O", "O", "O", "O", "O", "O", "O", "O", "O", "O", "O", "O", "Al", "Al", "Al", "Ga", "Ga", "Ga", "Al", "Al", "Ga", "Ga", "Ga", "Ga", "Ga", "Ga", "Ga", "Ga", "Ga", "Ga", "Ga", "Ga", "O", "O", "O", "O", "O", "O", "O", "O", "O", "O", "O", "O", "O", "O", "O", "O", "O", "O", "O", "O", "O", "O", "O", "O", "O", "O", "O", "O", "O", "O", "Al", "Al", "Al", "Al", "Al", "Al", "Al", "Ga", "Ga", "Ga", "Ga", "Ga", "Ga", "Ga", "Ga", "Ga", "Ga", "Ga", "Ga", "Ga"], "cell": [[12.086, 0.0, 0.0], [0.0, 2.991, 0.0], [5.080598, 0.0, 27.926098]], "positions": [[1.892902, 0.0, 0.626961], [12.574185, 0.0, 6.230013], [11.175169, 0.0, 11.833111], [7.830013, 1.4955, 0.650881], [6.44576, 1.4955, 6.257417], [5.054192, 1.4955, 11.86183], [5.676655, 0.0, 1.434566], [4.288059, 0.0, 7.044556], [2.89632, 0.0, 12.646776], [11.697381, 1.4955, 1.455357], [10.296966, 1.4955, 7.050309], [8.896931, 1.4955, 12.643782], [9.320944, -0.0, 2.416142], [7.928994, 0.0, 8.022176], [6.533291, 0.0, 13.627583], [3.378304, 1.4955, 2.499261], [1.983148, 1.4955, 8.103123], [12.667822, 1.4955, 13.694015], [1.370357, 0.0, 3.194015], [12.059944, 0.0, 8.798942], [7.312304, 1.4955, 3.110503], [5.919791, 1.4955, 8.717994], [5.010032, 0.0, 4.16967], [3.614879, 0.0, 9.776561], [11.085469, 1.4955, 4.164289], [9.691972, 1.4955, 9.770808], [8.809107, 0.0, 4.984065], [7.411252, 0.0, 10.587174], [2.851533, 1.4955, 4.956662], [13.543604, 1.4955, 10.560393], [7.495785, -0.0, 1.763024], [6.106213, 0.0, 7.368949], [4.716401, 0.0, 12.973121], [1.512884, 1.4955, 1.791065], [12.200825, 1.4955, 7.395418], [10.794433, 1.4955, 12.995321], [3.192124, 0.0, 3.847777], [1.796726, 0.0, 9.452168], [9.181136, 1.4955, 3.820221], [7.788113, 1.4955, 9.425699], [10.684859, 0.0, 1.154068], [9.283357, 0.0, 6.748842], [7.883769, 0.0, 12.352898], [4.661141, 1.4955, 1.135404], [3.272862, 1.4955, 6.743367], [13.965702, 1.4955, 12.345529], [12.099935, 0.0, 4.465236], [10.704236, 0.0, 10.070721], [6.02443, 1.4955, 4.470711], [4.630583, 1.4955, 10.07675], [9.726648, 0.0, 17.47192], [8.324294, 0.0, 23.033558], [3.638079, 1.4955, 17.438492], [14.310032, 1.4955, 22.997094], [13.564876, 0.0, 18.225585], [12.155539, 0.0, 23.786908], [7.568699, 1.4955, 18.25644], [6.16124, 1.4955, 23.827313], [5.14507, 0.0, 19.19274], [15.82122, 0.0, 24.753968], [11.209289, 1.4955, 19.237269], [9.805499, 1.4955, 24.804143], [10.656003, 0.0, 14.396613], [9.24415, 0.0, 19.926491], [7.841877, -0.0, 25.487176], [4.530004, 1.4955, 14.321771], [15.211861, 1.4955, 19.890124], [13.799079, 1.4955, 25.449457], [14.291741, -0.0, 15.359062], [12.868979, 0.0, 20.912001], [11.47256, -0.0, 26.482068], [8.307632, 1.4955, 15.363045], [6.907105, 1.4955, 20.937221], [5.485889, 1.4955, 26.504567], [6.044267, 0.0, 16.203008], [4.637719, 0.0, 21.767962], [15.290893, -0.0, 27.318339], [12.127217, 1.4955, 16.144037], [10.707378, 1.4955, 21.70329], [9.31735, 1.4955, 27.273375], [15.398852, 0.0, 18.541076], [13.986033, -0.0, 24.101517], [9.404307, 1.4955, 18.579904], [8.002556, 1.4955, 24.141474], [12.476488, 0.0, 15.034971], [11.049273, 0.0, 20.590487], [9.65084, 0.0, 26.162071], [6.401996, 1.4955, 15.035455], [5.002097, 1.4955, 20.603665], [15.669647, 1.4955, 26.157886], [6.544721, -0.0, 17.962491], [5.138397, 0.0, 23.52718], [12.548979, 1.4955, 17.925378], [11.139249, 1.4955, 23.486831], [9.315053, 0.0, 15.691916], [7.92269, 0.0, 21.249259], [6.507244, 0.0, 26.785558], [3.221362, 1.4955, 15.656122], [13.890622, 1.4955, 21.215367], [12.491649, 1.4955, 26.791849]]}}, "run_times": ["r²SCAN relaxation of a strained layer in the DFT code, 2 runs (20 atoms): 31 to 67 s each on 16 vCPUs (AMD EPYC).", "r²SCAN bands and permittivity of a strained layer in the DFT code, 2 runs (20 atoms): 77 to 121 s each on 16 vCPUs (AMD EPYC).", "r²SCAN, HSE06, dielectric-dependent hybrid and spin–orbit levels of a strained layer in the DFT code, 2 runs (20 atoms): 83 to 105 s each on 16 vCPUs (AMD EPYC, Intel Xeon).", "r²SCAN relaxation of the superlattice (100 atoms): 124 s on 16 vCPUs (Intel Xeon)."]}